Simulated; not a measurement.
{"material": "amorphous SiO₂/largely crystalline HfO₂ with an oxide layer of 50% Ga and 50% Sn, at 3.6×10¹⁴ cations/cm²", "family": "thinner and thicker dipole layers between amorphous silica and largely crystalline hafnia", "design": {"dopant": "Sn", "codopant": "Ga", "share": 50, "cations": 4}, "added_cations_1e14_per_cm2": {"Ga": 1.81, "Sn": 1.81}, "method": "Learned potentials made this structure. NEP89 quenched the two films, and PET-MAD relaxed them, and then, with every mass set to 25 u, melted the middle of the stack at 5000 K, held it at 3200 K for 4.5 ps, cooled it to 1400 K in 9 ps and then to 100 K, and relaxed it. r²SCAN at 500 eV (PAW, Γ point, dipole correction) then relaxed it for up to 12 steps, towards 0.12 eV/Å. Atoms tagged 0 stayed where the potentials put them, and those tagged 2 moved as one body. The undoped stacks' and crystalline oxides' values were calculated beforehand in the DFT code, with the same PAW files. A threshold shift is the vacuum step of a blank, which is the same stack with a layer of HfO₂, less this stack's. The blank's layer has as many cations as this one. What HSE06 adds to the blank is taken from a blank with eight. No cell was tested for whether bonds still join the silica to the hafnia.", "check_against_measurements": "At this dose the method failed its check. With La, Al and Y, mean shifts from the blank were 0.165 V off, where predicting no shift gives 0.166, though the three came out in the measured order. From the stack with no layer, which wasn't the check's zero, they were 0.05 V off. The measured values were interpolated or scaled from other doses, and the other elements and quantities are unchecked at this one. No measured shift was compared for Ga. No measured shift was compared for Sn.", "limits": "There is no silicon channel, gate metal or fixed charge, and the layer was put at the interface by hand. The potentials have no explicit long-range electrostatics. PET-MAD's energies favour large dipoles more than r²SCAN's do, so it probably exaggerates differences between layers. The slab's free faces can set its gap. The melt's height is fixed by an assumed volume for each oxide, which the added thickness mostly repeats.", "note": "This is one small glass. Its step scatters from glass to glass by 0.6 to 1.2 V, depending on the layer, so only the mean of many is a prediction. A state's shares are as the DFT code divides it among the atoms, and another division would give other shares.", "zero_of_the_shifts": "The blank only adds HfO₂ to HfO₂, which should shift nothing, yet its vacuum step lies 0.21 ± 0.05 V from that of the stack with no layer, for an unknown cause. So the zero of these shifts is unsure by about that much, and those from the blank were mostly more negative than the measured ones.", "threshold_shift_of_all_cells_V": {"mean": 0.028, "standard_error": 0.079, "cells": 119, "mean_from_the_stack_with_no_layer": 0.277}, "r2SCAN": {"vacuum_step_hafnia_less_silica_eV": -0.896, "slab_gap_eV": 3.131, "highest_filled_state_shares": {"O": 0.95, "Si": 0.0, "Hf": 0.05, "Sn": 0.0, "Ga": 0.0}, "lowest_empty_state_shares": {"O": 0.55, "Si": 0.0, "Hf": 0.15, "Sn": 0.28, "Ga": 0.02}, "threshold_shift_V": -0.771, "largest_force_left_eV_per_angstrom": 0.455, "dopants": {"Ga": {"effective_coordination_number": 3.82, "oxygen_bond_angstrom": 1.882, "share_of_its_oxygens_on_Si": 0.25, "share_of_its_oxygens_on_Hf": 0.88}, "Sn": {"effective_coordination_number": 4.75, "oxygen_bond_angstrom": 2.012, "share_of_its_oxygens_on_Si": 0.0, "share_of_its_oxygens_on_Hf": 1.0}}, "Si_O_Si_bridges": 46, "oxygens_on_one_Si": 4, "O_O_bonds": 0}, "structure_from_the_learned_potentials": {"cell_angstrom": [10.5, 10.5, 28.0], "elements": "O O O Si O O Si O O Si Si Si O O Si Si O Si O Si O Si Si Si O O Si O Si O O O Si Si O O Si O O Si O O Si O O O O O O O O O O Si O Si Si O O Si O O O O O O O O Si O O O O O O O Hf Hf Hf Hf Hf Hf O Hf O Hf O O O O Hf O Hf O O O Hf O O Hf O O O O O O Hf Hf O O O O Hf Hf O O O O O O O O O O Hf O O O O O Hf Hf Hf Hf O Hf O Hf O O O O O Hf Sn O Ga O Ga O O O O O Sn", "tags": "10010000100000111011110111110010001010000100001011110011000110000111010121122221211111121222112222112211111121212121211121222121221122221212122111111111111", "positions_angstrom": [[1.394, 0.35, 12.972], [1.394, 6.51, 7.568], [8.62, 4.161, 5.311], [0.481, 6.354, 11.008], [8.257, 10.079, 8.851], [5.277, 7.773, 5.783], [3.845, 8.242, 6.351], [9.301, 0.424, 6.749], [4.872, 8.344, 10.32], [4.896, 7.31, 9.062], [1.675, 0.043, 8.937], [8.517, 4.153, 8.439], [9.757, 8.275, 7.482], [2.667, 0.768, 7.9], [8.274, 9.812, 10.493], [7.091, 2.158, 11.297], [3.587, 1.455, 12.212], [6.628, 7.547, 6.637], [4.373, 5.901, 9.684], [2.687, 0.116, 12.008], [3.816, 2.208, 9.809], [7.287, 7.495, 12.136], [4.367, 3.67, 6.354], [4.48, 8.138, 11.894], [9.627, 9.614, 11.454], [9.961, 5.257, 11.671], [8.452, 4.812, 11.285], [0.542, 7.501, 12.147], [2.022, 5.938, 6.186], [6.277, 7.185, 8.204], [7.57, 8.35, 10.779], [3.202, 4.806, 6.219], [3.911, 0.792, 6.889], [8.727, 9.536, 7.4], [6.403, 2.54, 9.859], [3.847, 7.892, 7.955], [9.981, 8.594, 12.704], [3.892, 2.138, 5.931], [4.679, 3.568, 7.943], [0.535, 7.675, 8.289], [0.061, 2.708, 6.48], [8.337, 3.216, 11.499], [7.195, 4.681, 5.982], [7.486, 8.92, 6.569], [1.434, 8.998, 8.533], [0.747, 5.16, 5.469], [8.482, 7.921, 13.199], [3.81, 9.864, 6.108], [10.431, 7.06, 9.668], [7.556, 0.604, 11.16], [5.875, 7.999, 12.727], [1.507, 2.686, 11.304], [7.202, 4.192, 7.519], [10.064, 4.243, 6.131], [7.38, 5.866, 11.972], [3.453, 5.575, 10.994], [5.148, 2.332, 8.872], [7.341, 6.294, 5.92], [0.371, 0.977, 8.736], [3.136, 2.652, 11.194], [2.194, 10.461, 10.468], [2.702, 7.331, 5.596], [9.688, 4.899, 7.582], [8.979, 2.593, 8.556], [5.714, 4.137, 5.504], [1.878, 5.67, 10.649], [3.768, 4.107, 11.558], [8.232, 5.041, 9.72], [9.943, 1.676, 7.604], [3.73, 6.728, 12.084], [5.21, 1.019, 7.885], [3.569, 9.334, 12.442], [9.993, 0.886, 22.689], [1.145, 6.837, 17.907], [2.173, 3.092, 17.362], [1.244, 3.279, 20.673], [2.996, 4.696, 21.154], [1.244, 2.034, 22.261], [8.249, 7.278, 22.264], [2.8, 3.334, 15.458], [6.496, 4.698, 21.154], [4.81, 8.867, 18.356], [7.21, 0.281, 15.979], [8.298, 10.006, 17.752], [4.483, 4.775, 14.275], [10.027, 4.402, 14.905], [6.584, 4.347, 18.888], [8.255, 8.528, 20.681], [2.093, 1.472, 15.347], [1.245, 5.807, 20.874], [9.996, 9.943, 21.167], [1.247, 8.528, 20.681], [8.501, 1.876, 15.712], [9.467, 3.529, 16.61], [10.0, 8.575, 22.643], [2.995, 8.577, 22.637], [8.245, 2.032, 22.259], [2.993, 3.329, 22.629], [4.896, 7.116, 17.558], [4.69, 6.283, 15.725], [9.994, 3.328, 22.634], [4.744, 0.558, 20.87], [9.99, 9.721, 18.952], [3.015, 7.164, 15.131], [6.572, 9.74, 18.871], [9.963, 4.536, 19.006], [5.364, 1.082, 16.309], [1.32, 4.663, 18.131], [4.747, 5.811, 20.866], [8.147, 1.642, 17.951], [6.493, 3.328, 22.625], [4.84, 1.887, 18.004], [2.993, 9.945, 21.163], [6.039, 3.581, 14.225], [3.0, 6.134, 22.682], [1.237, 9.074, 16.515], [8.247, 0.555, 20.875], [8.262, 3.84, 14.225], [1.325, 5.068, 16.066], [3.046, 4.818, 19.109], [2.995, 0.888, 22.685], [6.633, 6.379, 15.098], [1.243, 0.556, 20.876], [4.742, 3.285, 20.67], [6.494, 9.946, 21.162], [4.52, 2.255, 14.909], [6.497, 6.135, 22.681], [2.949, 9.511, 18.993], [8.251, 3.279, 20.673], [8.248, 5.808, 20.87], [0.729, 0.122, 15.157], [4.675, 3.735, 18.474], [4.743, 2.034, 22.255], [4.748, 7.281, 22.26], [9.996, 6.133, 22.686], [9.996, 4.694, 21.158], [9.766, 0.434, 16.447], [1.247, 7.28, 22.265], [4.26, 4.553, 16.703], [6.498, 8.577, 22.634], [9.829, 6.424, 15.149], [4.746, 8.533, 20.678], [6.492, 0.888, 22.683], [1.174, 8.741, 18.562], [8.36, 3.452, 18.559], [6.204, 2.434, 12.601], [0.793, 2.164, 12.926], [4.596, 9.818, 16.67], [8.149, 7.295, 15.326], [1.212, 3.653, 13.992], [8.389, 8.338, 16.737], [6.696, 2.825, 15.977], [9.938, 1.638, 14.171], [0.049, 8.96, 14.146], [1.192, 7.158, 15.815]]}, "structure_after_r2SCAN": {"cell_angstrom": [10.5, 10.5, 28.0], "elements": "O O O Si O O Si O O Si Si Si O O Si Si O Si O Si O Si Si Si O O Si O Si O O O Si Si O O Si O O Si O O Si O O O O O O O O O O Si O Si Si O O Si O O O O O O O O Si O O O O O O O Hf Hf Hf Hf Hf Hf O Hf O Hf O O O O Hf O Hf O O O Hf O O Hf O O O O O O Hf Hf O O O O Hf Hf O O O O O O O O O O Hf O O O O O Hf Hf Hf Hf O Hf O Hf O O O O O Hf Sn O Ga O Ga O O O O O Sn", "tags": "10010000100000111011110111110010001010000100001011110011000110000111010121122221211111121222112222112211111121212121211121222121221122221212122111111111111", "positions_angstrom": [[1.446, 0.234, 12.92], [1.394, 6.51, 7.568], [8.62, 4.161, 5.311], [0.542, 6.494, 11.088], [8.257, 10.079, 8.851], [5.277, 7.773, 5.783], [3.845, 8.242, 6.351], [9.301, 0.424, 6.749], [4.898, 8.336, 10.32], [4.896, 7.31, 9.062], [1.675, 0.043, 8.937], [8.517, 4.153, 8.439], [9.757, 8.275, 7.482], [2.667, 0.768, 7.9], [8.258, 9.845, 10.465], [7.158, 2.207, 11.219], [3.672, 1.422, 12.223], [6.628, 7.547, 6.637], [4.358, 5.904, 9.684], [2.754, 0.094, 11.975], [3.853, 2.229, 9.839], [7.344, 7.498, 12.086], [4.367, 3.67, 6.354], [4.562, 8.138, 11.909], [9.657, 9.714, 11.332], [9.983, 5.434, 11.762], [8.52, 4.862, 11.303], [0.665, 7.718, 12.179], [2.022, 5.938, 6.186], [6.277, 7.185, 8.204], [7.57, 8.386, 10.736], [3.202, 4.806, 6.219], [3.911, 0.792, 6.889], [8.727, 9.536, 7.4], [6.447, 2.573, 9.79], [3.847, 7.892, 7.955], [9.992, 8.777, 12.622], [3.892, 2.138, 5.931], [4.679, 3.568, 7.943], [0.535, 7.675, 8.289], [0.061, 2.708, 6.48], [8.422, 3.246, 11.431], [7.195, 4.681, 5.982], [7.486, 8.92, 6.569], [1.434, 8.998, 8.533], [0.747, 5.16, 5.469], [8.641, 7.869, 13.0], [3.81, 9.864, 6.108], [10.484, 7.107, 9.708], [7.537, 0.631, 11.135], [5.964, 8.042, 12.726], [1.624, 2.711, 11.434], [7.202, 4.192, 7.519], [10.064, 4.243, 6.131], [7.354, 5.878, 11.88], [3.494, 5.594, 11.036], [5.148, 2.332, 8.872], [7.341, 6.294, 5.92], [0.371, 0.977, 8.736], [3.237, 2.662, 11.251], [2.263, 10.468, 10.437], [2.702, 7.331, 5.596], [9.688, 4.899, 7.582], [8.979, 2.593, 8.556], [5.714, 4.137, 5.504], [1.906, 5.726, 10.769], [3.843, 4.132, 11.618], [8.338, 5.067, 9.72], [9.943, 1.676, 7.604], [3.819, 6.732, 12.118], [5.21, 1.019, 7.885], [3.649, 9.335, 12.431], [10.504, 1.313, 22.562], [1.726, 7.141, 17.898], [2.441, 3.227, 17.282], [1.755, 3.706, 20.546], [3.507, 5.124, 21.027], [1.755, 2.461, 22.134], [8.76, 7.706, 22.137], [2.992, 3.55, 15.429], [7.007, 5.125, 21.027], [5.282, 9.171, 18.288], [7.662, 0.549, 16.096], [8.79, 10.366, 17.874], [5.378, 5.35, 14.089], [10.211, 4.887, 14.737], [7.108, 4.806, 18.729], [8.766, 8.955, 20.554], [2.176, 1.781, 14.878], [1.756, 6.234, 20.747], [10.507, 10.37, 21.04], [1.758, 8.955, 20.554], [8.926, 2.114, 15.745], [9.707, 3.974, 16.448], [10.51, 9.002, 22.516], [3.506, 9.004, 22.51], [8.756, 2.459, 22.132], [3.504, 3.756, 22.502], [5.294, 7.408, 17.548], [5.292, 6.678, 15.633], [10.505, 3.755, 22.507], [5.255, 0.985, 20.743], [10.582, 10.178, 18.904], [3.56, 7.472, 15.034], [7.004, 10.118, 18.826], [10.444, 4.939, 18.88], [5.77, 1.411, 16.245], [1.816, 4.914, 18.109], [5.258, 6.238, 20.739], [8.648, 2.044, 17.948], [7.004, 3.755, 22.498], [5.322, 2.298, 17.905], [3.504, 10.372, 21.036], [6.431, 3.798, 14.045], [3.511, 6.561, 22.555], [1.67, 9.295, 16.308], [8.758, 0.982, 20.748], [8.494, 4.374, 13.971], [1.793, 5.314, 16.061], [3.562, 5.112, 18.975], [3.506, 1.315, 22.558], [7.177, 7.274, 15.292], [1.754, 0.983, 20.749], [5.253, 3.712, 20.544], [7.006, 10.373, 21.035], [4.77, 2.62, 14.932], [7.008, 6.562, 22.554], [3.417, 9.876, 18.852], [8.762, 3.706, 20.546], [8.758, 6.235, 20.743], [0.934, 0.227, 15.038], [5.226, 4.173, 18.297], [5.254, 2.461, 22.128], [5.259, 7.708, 22.133], [10.507, 6.56, 22.559], [10.508, 5.121, 21.032], [10.258, 0.769, 16.492], [1.758, 7.707, 22.138], [4.646, 4.876, 16.52], [7.009, 9.004, 22.507], [10.388, 6.86, 15.132], [5.257, 8.96, 20.551], [7.004, 1.315, 22.556], [1.665, 9.093, 18.452], [8.838, 3.89, 18.432], [6.273, 2.537, 12.504], [1.119, 2.321, 13.151], [5.025, 10.144, 16.608], [8.817, 7.992, 15.315], [1.361, 4.037, 13.963], [9.112, 8.74, 16.904], [7.115, 3.036, 15.781], [10.08, 1.847, 14.103], [-0.371, 9.349, 14.139], [1.811, 7.318, 15.843]]}, "run_times": ["melt and quench of 2 cells with the learned potential PET-MAD, 64 runs (155 atoms): 1,915 to 4,981 s each on 4 vCPUs (AMD EPYC, Intel Xeon).", "r²SCAN relaxation, 128 runs (155 atoms): 108 to 999 s each on 16 vCPUs (AMD EPYC, Intel Xeon).", "HSE06 single point, 4 runs (155 atoms): 549 to 798 s each on 16 vCPUs (AMD EPYC, Intel Xeon)."]}